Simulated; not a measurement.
{"conductor": "Pd2Si (Fe2P type)", "space_group": "P-62m (189)", "shape": "a free-standing wire along [2-1-10]", "atoms_in_the_bare_cut's_repeat": "Pd18Si9", "nominal_diameter_nm_at_r²SCAN's_lattice": 0.87, "series": ["The wires of Pd2Si (Fe2P type) along [2-1-10]", "Conductors' bare wires of about 0.8 nm in diameter"], "about": "The ballistic conductance counts the channels that are open along the current, with the atoms at rest. It's the most that this perfect periodic structure could pass, with ideal contacts, and isn't a resistivity: a real line conducts far less once it's longer than a mean free path, and roughness can scatter its surface's states most.", "method": "Plane-wave PAW DFT in VASP, in r²SCAN, PBEsol, RPBE and PBEsol+SOC, at 450 eV, with the datasets Si and Pd, about 11 Å of vacuum and no dipole correction. The structure is r²SCAN's, and in PBEsol and RPBE it's scaled evenly to that method's own bulk volume, without being relaxed again. PBEsol+SOC adds spin–orbit coupling to PBEsol's converged potential, without further self-consistency. The self-consistent run, which gives the work function, has a Gaussian smearing of 0.06 eV, and k-points that span 60 Å or more. In its fixed potential we took the bands and their slopes at 28 k-points in r²SCAN, on a mesh that is 3 times as fine near the Fermi level. Our own script then continued each level linearly across its cell of that mesh, found the chemical potential at 300 K, and averaged the number of open channels over the electrons' energies. The bulk's values are calculated likewise, along the same direction. The nominal diameter and cross-section are those of a cylinder that holds the conductor's atoms at the bulk's mean volume for an atom. The excess energy is at 0 K, over as much of the bulk crystal as its atoms make. 1 fΩ m² is 10⁻¹⁵ Ω m², and one quantum is 77.5 µS.", "structure_found_by": "Of the round cuts of about this diameter through the crystal, we took the one that breaks the fewest bonds for its girth and keeps near the formula, by a count of bonds and not by DFT. It keeps r²SCAN's bulk lattice along its axis, in the shortest repeat. PBEsol relaxed all its atoms, both as cut and from a shaken start with no symmetry. The shaken one ended no lower, to within 8 meV, so r²SCAN then relaxed the other. Longer repeats and other packings weren't searched, so it needn't be the lowest form, and a real wire might reconstruct or break up. r²SCAN's relaxation has 0.1 eV of smearing, and k-points that span 80 Å or more. With those it also tried a start with parallel moments and one with mixed signs. No moment of 0.1 μB stayed that lowers the cell by 3 meV, so the final runs start with no spin. r²SCAN was also searched again with its final run's settings, from parallel and mixed moments, and the lowest settled state is taken if it's over 3 meV lower, in that method alone and with no further relaxation.", "tests": "Our sums gave free electrons' exact conductance within 1% in one, two and three dimensions, but they can miscount at a node or a small gap, usually upwards, unless the mesh there is very fine. Several metals' bulk conductances are within about 1% of those that a second code, our DFT code, gave by another method, and CoSi's and CuAl2's within 3%. A finer mesh moved most tested bulks' by at most about 1%. In six wires, of Cu, Ru, Mo, NiAl, CoSi and NbAs, a cutoff of 600 eV, 5 Å more vacuum or denser k-points in the self-consistent run moved r²SCAN's conductance by at most 1.3%, its excess energy by 0.2% and its work function by 0.09 eV (2%). Two other settings matter more. ", "lab_check": "The conductance hasn't been checked against measurements. The work functions missed our check, on 24 clean faces of ten elements, in films of 1.5 nm or more, against Derry, Kern and Worth's recommended values (as arXiv:1902.07811 quotes them). On average r²SCAN's were 0.28 eV (5.9%) off, PBEsol's 0.20 eV (4.2%) and RPBE's 0.41 eV (8.7%), mostly too low, where our mark was 5%. Their changes between faces were 38 to 43% off, against a mark of 35%, though about 89% had the right sign.", "doubts": ["Some of these results are doubtful; see the notes after them."], "results": {"r²SCAN": {"ballistic_conductance_along": {"[2-1-10]": {"in_quanta_of_2e2_over_h": 3.15, "per_area_of_the_cross_section_per_fOhm_m2": 0.413, "the_bulk's_per_fOhm_m2": 0.357, "over_the_bulk's": 1.16, "quanta_with_the_chemical_potential_shifted_by_eV": {"-0.2": 1.76, "-0.1": 1.67, "+0.1": 5.22, "+0.2": 3.55}, "conductivity_over_the_bulk's_if_all_states_had_one_lifetime": 0.975}}, "density_of_states_at_the_chemical_potential_per_eV_and_atom_of_the_conductor": 0.267, "the_bulk's_density_of_states": 0.192, "work_function_eV": 4.4, "excess_energy_eV_per_atom": 0.691, "excess_energy_per_nominal_surface_J_m2": 1.69}, "PBEsol": {"lengths_scaled_by": 0.9935, "ballistic_conductance_along": {"[2-1-10]": {"in_quanta_of_2e2_over_h": 3.21, "per_area_of_the_cross_section_per_fOhm_m2": 0.428, "the_bulk's_per_fOhm_m2": 0.353, "over_the_bulk's": 1.21, "quanta_with_the_chemical_potential_shifted_by_eV": {"-0.2": 2.3, "-0.1": 1.55, "+0.1": 5.6, "+0.2": 3.39}, "conductivity_over_the_bulk's_if_all_states_had_one_lifetime": 1.02}}, "density_of_states_at_the_chemical_potential_per_eV_and_atom_of_the_conductor": 0.275, "the_bulk's_density_of_states": 0.198, "work_function_eV": 4.48, "excess_energy_eV_per_atom": 0.757, "excess_energy_per_nominal_surface_J_m2": 1.88}, "RPBE": {"lengths_scaled_by": 1.0131, "ballistic_conductance_along": {"[2-1-10]": {"in_quanta_of_2e2_over_h": 2.99, "per_area_of_the_cross_section_per_fOhm_m2": 0.383, "the_bulk's_per_fOhm_m2": 0.359, "over_the_bulk's": 1.07, "quanta_with_the_chemical_potential_shifted_by_eV": {"-0.2": 2.62, "-0.1": 1.64, "+0.1": 5.1, "+0.2": 3.04}, "conductivity_over_the_bulk's_if_all_states_had_one_lifetime": 0.893}}, "density_of_states_at_the_chemical_potential_per_eV_and_atom_of_the_conductor": 0.272, "the_bulk's_density_of_states": 0.212, "work_function_eV": 4.27, "excess_energy_eV_per_atom": 0.539, "excess_energy_per_nominal_surface_J_m2": 1.29}, "PBEsol+SOC": {"lengths_scaled_by": 0.9935, "ballistic_conductance_along": {"[2-1-10]": {"in_quanta_of_2e2_over_h": 3.15, "per_area_of_the_cross_section_per_fOhm_m2": 0.42, "the_bulk's_per_fOhm_m2": 0.35, "over_the_bulk's": 1.2, "quanta_with_the_chemical_potential_shifted_by_eV": {"-0.2": 2.45, "-0.1": 1.54, "+0.1": 4.79, "+0.2": 3.13}, "conductivity_over_the_bulk's_if_all_states_had_one_lifetime": 0.985}}, "density_of_states_at_the_chemical_potential_per_eV_and_atom_of_the_conductor": 0.273, "the_bulk's_density_of_states": 0.199}}, "agreement_on_the_conductance_per_area": {"[2-1-10]": {"range_across_methods_as_percent_of_their_mean": 11, "it_is": "above the bulk's in every method"}}, "inside_the_wire": {"about": "In r²SCAN. The shares of the conductance along [2-1-10] weigh each state by its projections on the atoms' spheres, which favour d orbitals.", "a_bond_joins_atoms_of_the_ideal_cut_within_A": 3.06, "percent_of_the_bulk's_bonds_lost": 30, "mean_change_in_a_bond's_length_percent": -1.5, "widest_distance_across_between_nuclei_A": 7.1, "percent_of_atoms_that_lost_a_bond": 74, "percent_of_the_conductance_on_those": 79}, "structure_in_r²SCAN": {"repeat_A": [[6.4791, 0.0, 0.0]], "currents'_directions": {"[2-1-10]": [1.0, 0.0, 0.0]}, "atoms_A": [["Si", -0.074, 4.85, 6.949], ["Pd", 2.654, 4.85, 7.074], ["Pd", 4.886, 4.85, 9.047], ["Pd", 0.897, 6.29, 8.68], ["Pd", 0.897, 3.41, 8.68], ["Si", 3.379, 6.775, 9.184], ["Si", 3.379, 2.925, 9.184], ["Pd", 4.908, 6.834, 7.136], ["Pd", 4.908, 2.866, 7.136], ["Pd", 1.724, 4.85, 11.013], ["Pd", 0.854, 6.677, 5.724], ["Pd", 0.854, 3.023, 5.724], ["Pd", 4.688, 4.85, 5.218], ["Si", -0.09, 6.362, 10.918], ["Si", -0.09, 3.338, 10.918], ["Si", 3.182, 6.725, 5.582], ["Si", 3.182, 2.976, 5.582], ["Si", 0.217, 8.304, 7.469], ["Pd", 2.55, 8.204, 7.441], ["Si", 0.217, 1.396, 7.469], ["Pd", 2.55, 1.496, 7.441], ["Pd", 4.131, 6.252, 11.364], ["Pd", 4.131, 3.448, 11.364], ["Pd", 5.414, 8.081, 9.522], ["Pd", 5.414, 1.619, 9.522], ["Pd", 1.855, 7.734, 10.735], ["Pd", 1.855, 1.966, 10.735]]}, "notes_on_the_results": {"doubts": ["An atom moved by 0.6 Å from the ideal cut, so this has partly rebuilt itself, and may no longer have the named faces or the crystal's packing.", "In r²SCAN, PBEsol, RPBE and PBEsol+SOC the conductance changes by over half within 0.1 eV of the chemical potential, so a small error in the levels would move it much."]}, "run_times": ["r²SCAN relaxation of a bulk crystal, in VASP, 2 runs (9 atoms): 97 to 179 s each on 16 vCPUs (AMD EPYC, Intel Xeon).", "r²SCAN bands of a bulk crystal, in VASP (9 atoms): 724 s on 32 vCPUs (AMD EPYC).", "PBEsol relaxation of a bulk crystal, in VASP, 2 runs (9 atoms): 49 to 246 s each on 16 vCPUs (AMD EPYC).", "PBEsol bands of a bulk crystal, in VASP (9 atoms): 239 s on 32 vCPUs (AMD EPYC).", "RPBE relaxation of a bulk crystal, in VASP, 2 runs (9 atoms): 89 to 162 s each on 16 vCPUs (AMD EPYC).", "RPBE bands of a bulk crystal, in VASP (9 atoms): 246 s on 32 vCPUs (AMD EPYC).", "PBEsol bands with spin–orbit coupling of a bulk crystal, in VASP (9 atoms): 772 s on 32 vCPUs (AMD EPYC).", "PBEsol relaxation of a wire, in VASP, 2 runs (27 atoms): 878 to 909 s each on 32 vCPUs (Intel Xeon).", "r²SCAN relaxation of a wire, in VASP (27 atoms): 1,023 s on 32 vCPUs (AMD EPYC).", "r²SCAN single point of a wire, in VASP, 4 runs (27 atoms): 652 to 2,695 s each on 32 vCPUs (AMD EPYC, Intel Xeon).", "r²SCAN bands of a wire, in VASP (27 atoms): 1,942 s on 32 vCPUs (AMD EPYC).", "r²SCAN single point of a bulk crystal, in VASP (9 atoms): 444 s on 16 vCPUs (AMD EPYC).", "PBEsol bands of a wire, in VASP (27 atoms): 831 s on 32 vCPUs (AMD EPYC).", "PBEsol single point of a bulk crystal, in VASP (9 atoms): 140 s on 16 vCPUs (Intel Xeon).", "RPBE bands of a wire, in VASP (27 atoms): 797 s on 32 vCPUs (AMD EPYC).", "RPBE single point of a bulk crystal, in VASP (9 atoms): 158 s on 16 vCPUs (AMD EPYC).", "PBEsol bands with spin–orbit coupling of a wire, in VASP (27 atoms): 3,484 s on 32 vCPUs (AMD EPYC)."]}